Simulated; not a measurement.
{"formula": "TlS", "space_group": "I4/mcm", "property": "an insulator's quasiparticle gap, as photoemission measures it", "method": {"name": "G₀W₀, starting from the crystal as relaxed in r²SCAN+rVV10", "program": "dft", "settings": {"start": "PBE"}, "as_run": ["G₀W₀ from PBE, by the DFT code, on the structure that r²SCAN+rVV10 relaxed in the DFT code, with the screening's full dependence on frequency and without spin–orbit coupling or phonons."], "by_quantity": ["band gap, least direct gap: G₀W₀ from PBE"], "in_general": "One step of many-body perturbation theory corrects a starting functional's band edges for screened exchange and correlation. Excitons, phonons and spin–orbit coupling, which usually lower absorption edges, are left out. Started from r²SCAN it averaged 0.1 eV above 24 simple solids' measured gaps, and started from HSE06 0.3, scattering by 0.2. From r²SCAN, shallow filled d levels left gaps too narrow, by 1.4 eV in CuCl and 0.5 in ZnO, probably partly because our basis is incomplete. The DFT code calculates the quasiparticle levels. Our own scripts extrapolate them in plane waves and k-points, interpolate the corrections onto the crystal's denser bands, and for heavy atoms may estimate spin–orbit coupling from its effect in r²SCAN.", "caveats": ["One step of GW depends on its start. From PBE it usually leaves gaps too narrow, most with shallow filled d levels, or where it more than doubles PBE's gap."]}, "notes": ["G₀W₀ from PBE, by the DFT code, on the structure that r²SCAN+rVV10 relaxed in the DFT code, with the screening's full dependence on frequency and without spin–orbit coupling or phonons."], "caution": "Some of these results are doubtful; see the notes after them.", "values": {"band_gap_by_G₀W₀_from_PBE_in_eV": 1.17, "least_direct_gap_by_G₀W₀_from_PBE_in_eV": 1.61, "excess_of_the_least_direct_gap_over_the_band_gap_by_G₀W₀_from_PBE_in_eV": 0.44}, "structure": {"cell": {"a": 7.761, "c": 6.855}, "sites": [["Tl", "4a", 0, 0, 0.25], ["Tl", "4b", 0, 0.5, 0.25], ["S", "8h", 0.1745, 0.6745, 0]], "relaxed_in": "r²SCAN+rVV10", "starting_structure": "a measured one from the Crystallography Open Database"}, "notes_on_the_results": {"notes": ["Band gap by G₀W₀: 1.17 eV, indirect, from the zone-boundary point k = (1, 0, 0) to a point near k = (0.5, 0.5, 0.26). The least direct gap is 1.61 eV, at the zone-boundary point k = (1, 0, 0). Here k is in the reciprocal axes of the conventional cell.", "In PBE, G₀W₀'s two edge states lie 0.42 eV apart. With bare exact exchange in place of PBE's exchange and correlation they would lie 5.6 eV apart, so screening takes back 4.4 eV. The quasiparticles' weights Z are 0.74 at the top and 0.77 at the bottom.", "Convergence: 64 k-points, with the screening and the empty bands cut off at 100 eV, give an unconverged 1.10 eV. Extrapolating the mesh, from 32 and 64 points, changes that by −0.02 eV. Extrapolating the basis, by runs with harder PAW files and cutoffs of up to 260 eV on a coarser mesh, and by a remainder that is fitted to higher cutoffs in small cells, changes it by +0.09 eV. An edge lies between the mesh's points, where the correction is interpolated. The numerical error is about ±0.09 eV, mostly from interpolating between the mesh's k-points.", "Spin–orbit coupling narrows r²SCAN's gap by 0.02 eV."], "on_the_method": {"caveats": ["An edge lies between the mesh's points, where the correction is interpolated. The numerical error is about ±0.09 eV, mostly from interpolating between the mesh's k-points."], "uncertainty_of_the_calculation": {"band gap": "0.09 eV"}}}, "run_times": {"this_calculation": ["G₀W₀@PBE quasiparticle energies with their ground state, 5 runs (8 atoms): from 44 s (4 k-points, 507 bands, 100 eV screening cutoff) to 17 min (4 k-points, 2,019 bands, 260 eV screening cutoff) on 4 vCPUs (Intel Xeon), summing to 28 min.", "G₀W₀@PBE quasiparticle energies with their ground state (8 atoms, 4×4×4 k-mesh, 507 bands, 100 eV screening cutoff): 2.0 min on 16 vCPUs (Intel Xeon).", "r²SCAN+rVV10 single point with band energies (8 atoms, 5×5×5 k-mesh, bands at 8 k-points): 14 s on 4 vCPUs (Intel Xeon).", "r²SCAN single point, 2 runs (8 atoms): 4 s (45 k-points) and 8 s (192 k-points) on 4 vCPUs (Intel Xeon).", "r²SCAN single point with band energies, 5 runs (8 atoms, 5×5×5 k-mesh): from 9 s (bands at 2 k-points) to 15 s (bands at 12 k-points) on 4 vCPUs (Intel Xeon), summing to 60 s.", "r²SCAN+SOC single point with band energies (8 atoms, 72 k-points, with a search for the band edges over many further k-points): 28 s on 16 vCPUs (AMD EPYC).", "Together these used 2.7 vCPU-hours."]}}